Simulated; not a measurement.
{"formula": "La3Ni2Ru4", "space_group": "P-1", "property": "relaxed structure and formation energy", "method": {"name": "r²SCAN", "program": "dft", "known_error": "On alloys and other crystals with few anions or none in our tests, it missed measured formation enthalpies by 0.05 eV per atom and volumes by 1.5% on average. Its competing phases and elements may have used any of our builds. Put on one zero, their energies agreed within 0.13 meV per atom in nine of ten, but about one magnetic run in fifty ended in another state."}, "notes": ["A learned potential took the relaxation's first steps, and DFT finished it. No distortion of lower symmetry was looked for, except any that an order of spins or orbitals brings, so the crystal may be unstable against one.", "The hull is built from a list of measured and predicted phases of these elements, in the same method. Most of those were relaxed by a learned potential and then loosely by DFT, which in a few left the potential's cell as it was.", "In our tests the cohesive energies of 22 transition metals missed by 0.4 eV per atom on average, and a compound carries its elements' errors in proportion.", "The states at the Fermi level are averaged over about 0.1 eV.", "A label such as La1 counts that element's sites, in the structure's order.", "The formation energy is relative to double hcp La, ferromagnetic fcc Ni and hcp Ru.", "Our list of phases has no other structure of this formula, so none was compared."], "structure": {"cell": {"a": 5.319, "b": 5.418, "c": 13.002, "alpha": 89.06, "beta": 85.6, "gamma": 60.11}, "sites": [["La", "2i", 0.161, 0.1725, 0.5413], ["La", "2i", 0.1749, 0.1593, 0.7942], ["La", "2i", 0.4949, 0.5044, 0.8753], ["Ni", "1a", 0, 0, 0], ["Ni", "1c", 0, 0.5, 0], ["Ni", "2i", 0.3349, 0.8315, 0.3326], ["Ru", "1d", 0.5, 0, 0], ["Ru", "1h", 0.5, 0.5, 0.5], ["Ru", "2i", 0.1632, 0.6671, 0.6687], ["Ru", "2i", 0.1652, 0.1634, 0.1624], ["Ru", "2i", 0.3335, 0.333, 0.3317]], "relaxed_in": "r²SCAN", "before_relaxation": {"source": "a guess, made by putting other elements into another crystal's structure, and relaxing or resizing it with learned potentials", "space_group": "P-1", "cell": {"a": 5.325, "b": 5.371, "c": 13.013, "alpha": 89.93, "beta": 88.11, "gamma": 60.35}, "sites": [["La", "2i", 0.1634, 0.1711, 0.5417], ["La", "2i", 0.1692, 0.1574, 0.7941], ["La", "2i", 0.4959, 0.498, 0.875], ["Ni", "1a", 0, 0, 0], ["Ni", "1c", 0, 0.5, 0], ["Ni", "2i", 0.337, 0.8322, 0.3326], ["Ru", "1d", 0.5, 0, 0], ["Ru", "1h", 0.5, 0.5, 0.5], ["Ru", "2i", 0.1618, 0.6666, 0.668], ["Ru", "2i", 0.1683, 0.1678, 0.1624], ["Ru", "2i", 0.3362, 0.333, 0.3317]]}}, "values": {"formation_energy_eV_per_atom": -0.21, "energy_above_hull_meV_per_atom": 4, "cohesive_energy_eV_per_atom": 5.35, "band_gap_eV": 0.0, "states_at_fermi_level_per_eV_per_atom": 0.69, "unenhanced_sommerfeld_coefficient_mJ_per_K2_per_mol_of_atoms": 1.62, "density_g_per_cm3": 9.62, "volume_Å3_per_atom": 17.99, "magnetic_order": "none", "dimensions_of_bonding": 3, "is_polar": false, "nearest_neighbours_Å": {"Ru–Ru": 2.51, "Ni–Ru": 2.66, "La–Ni": 2.99}, "neighbours": {"La1": "3 Ni (1 at 3.01, 1 at 3.12 and 1 at 3.24 Å), 9 Ru at 3.05 to 3.26 Å and 4 La at 3.23 to 3.33 Å", "La2": "4 Ni at 3.00 to 3.26 Å, 8 Ru at 3.03 to 3.27 Å and 4 La at 3.23 to 3.32 Å", "La3": "5 Ni at 2.99 to 3.24 Å, 7 Ru at 3.03 to 3.20 Å and 4 La at 3.23 to 3.32 Å", "Ni1 and Ni2": "4 Ru at 2.66 to 2.69 Å, 2 Ni at 2.71 Å and 6 La at 2.99 to 3.24 Å [icosahedron]", "Ni3": "6 Ru (2 at 2.69, 3 at 2.71 and 1 at 2.74 Å) and 6 La at 3.00 to 3.26 Å [icosahedron]", "Ru1": "2 Ru at 2.51 Å, 4 Ni (2 at 2.66 and 2 at 2.69 Å) and 6 La (2 at 3.14 and 4 at 3.17 Å) [icosahedron]", "Ru2": "4 Ru (2 at 2.59 and 2 at 2.75 Å), 2 Ni at 2.71 Å and 6 La (2 at 3.11, 2 at 3.14 and 2 at 3.19 Å) [icosahedron]", "Ru3": "4 Ru at 2.57 to 2.68 Å, 2 Ni at 2.69 Å and 6 La at 3.15 to 3.21 Å [icosahedron]", "Ru4": "3 Ru (1 at 2.51, 1 at 2.57 and 1 at 2.77 Å), 3 Ni (2 at 2.67 and 1 at 2.74 Å) and 6 La at 3.10 to 3.22 Å [icosahedron]", "Ru5": "4 Ru at 2.64 to 2.77 Å, 2 Ni at 2.71 Å and 6 La at 3.03 to 3.27 Å [icosahedron]"}, "lowest_mixture_of_other_formulas": [{"formula": "LaNiRu", "space_group": "Imma", "share_of_atoms": 0.667, "formation_energy_eV_per_atom": -0.239, "structure_is_by_analogy": true}, {"formula": "LaRu", "space_group": "P6_3/mmc", "share_of_atoms": 0.222, "formation_energy_eV_per_atom": -0.244, "structure_is_from": "OQMD"}, {"formula": "Ru", "share_of_atoms": 0.111}], "energy_above_that_mixture_meV_per_atom": 4}, "notes_on_the_results": {"notes": ["The relaxed crystal is itself among the listed phases, one built by analogy with a form of Ho₃Ni₂Ru₄.", "No lower state came from starting with parallel or opposed spins."]}, "run_times": {"relaxation_and_ground_state": ["The learned potential PET-OMat, first guess at the structure, which DFT may not use (18 atoms): 13 s on 4 vCPUs (AMD EPYC).", "r²SCAN single point, 14 runs: from 14 s (18 atoms, 140 k-points, light settings) to 3.1 min (36 atoms, 80 k-points, spin-polarised, light settings) on 16 vCPUs, summing to 14 min.", "r²SCAN relaxation (18 atoms, 140 k-points, 6 steps): 56 s on 16 vCPUs (AMD EPYC).", "r²SCAN single point with band energies (18 atoms, 192 k-points, bands at 394 k-points): 69 s on 16 vCPUs (AMD EPYC).", "Together these used 4.4 vCPU-hours."]}}